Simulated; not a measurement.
{"formula": "CaBr2·6H2O", "space_group": "P321", "property": "infrared spectrum", "method": {"name": "r²SCAN+rVV10, from the harmonic vibrations at Γ and the Born charges, with the response to a field in r²SCAN", "program": "dft", "known_error": "In our tests of r²SCAN on 200 measured infrared and Raman lines of 41 crystals, half of the frequencies were within 1.6% and nine in ten within 7%, soft ones worst, but no intensity was compared with a measurement."}, "notes": ["By symmetry, the optical modes are 9A1, seen in Raman spectra alone; 11A2, seen in infrared spectra alone; and 20E, seen in both Raman and infrared spectra.", "Only a few kinds of bond are examined in naming a mode's motion, so it may also stretch others.", "The lines are at their harmonic, transverse frequencies. Stability away from Γ wasn't calculated. Intensities are areas, averaged over directions and for a mole of the formula as it's written. A relative one has the largest as 100, and is null where symmetry forbids the line. Brackets give the direction of the field that is absorbed. Only the main shares of the kinetic energy are given.", "Harmonic stretches of bonds to H lie several per cent above the real ones.", "The remaining notes are on the crystal's structure and ground state.", "The gap in r²SCAN+rVV10 is typically 20 to 30% too narrow, by our tests."], "caution": "Some of these results are doubtful; see the notes after them.", "structure": {"cell": {"a": 8.053, "c": 3.903}, "sites": [["Ca", "1a", 0, 0, 0], ["O", "3e", 0.3015, 0, 0], ["O", "3f", 0.7952, 0, 0.5], ["H", "6g", 0.0968, 0.4229, 0.0984], ["H", "6g", 0.1097, 0.7759, 0.5286], ["Br", "2d", "1/3", "2/3", 0.4447]], "relaxed_in": "r²SCAN+rVV10", "starting_structure": "a measured one from the Crystallography Open Database"}, "values": {"infrared_active_lines": 31, "strongest_line_cm-1": 3526, "its_intensity_km_per_mol": 4845, "total_intensity_km_per_mol": 17296, "highest_polar_longitudinal_frequency_cm-1": 3654, "lines": [{"frequency_cm-1": 61, "symmetry": "A1", "relative_intensity": null, "raman_active": true, "kinetic_energy": "Br 100%"}, {"frequency_cm-1": 71, "symmetry": "A2 (∥ c)", "relative_intensity": 1, "raman_active": false, "kinetic_energy": "Br 44%, O 30%, Ca 22%"}, {"frequency_cm-1": 79, "symmetry": "E (⊥ c)", "relative_intensity": 0, "raman_active": true, "kinetic_energy": "Br 89%"}, {"frequency_cm-1": 117, "symmetry": "E (⊥ c)", "relative_intensity": 5, "raman_active": true, "kinetic_energy": "Ca 37%, Br 36%, O 23%"}, {"frequency_cm-1": 118, "symmetry": "A2 (∥ c)", "relative_intensity": 3, "raman_active": false, "kinetic_energy": "O 82%", "motion": "shifts H₂O groups"}, {"frequency_cm-1": 132, "symmetry": "E (⊥ c)", "relative_intensity": 0, "raman_active": true, "kinetic_energy": "O 87%", "motion": "shifts H₂O groups"}, {"frequency_cm-1": 174, "symmetry": "E (⊥ c)", "relative_intensity": 0, "raman_active": true, "kinetic_energy": "O 88%", "motion": "shifts H₂O groups"}, {"frequency_cm-1": 179, "symmetry": "A2 (∥ c)", "relative_intensity": 1, "raman_active": false, "kinetic_energy": "O 60%, Ca 25%", "motion": "shifts H₂O groups"}, {"frequency_cm-1": 200, "symmetry": "E (⊥ c)", "relative_intensity": 0, "raman_active": true, "kinetic_energy": "O 79%", "motion": "shifts H₂O groups"}, {"frequency_cm-1": 217, "symmetry": "A2 (∥ c)", "relative_intensity": 0, "raman_active": false, "kinetic_energy": "O 61%, Ca 29%", "motion": "shifts H₂O groups"}, {"frequency_cm-1": 227, "symmetry": "E (⊥ c)", "relative_intensity": 0, "raman_active": true, "kinetic_energy": "O 78%", "motion": "shifts H₂O groups"}, {"frequency_cm-1": 248, "symmetry": "E (⊥ c)", "relative_intensity": 0, "raman_active": true, "kinetic_energy": "O 63%, H 17%, Ca 17%", "motion": "shifts H₂O groups"}, {"frequency_cm-1": 250, "symmetry": "A1", "relative_intensity": null, "raman_active": true, "kinetic_energy": "O 88%", "motion": "shifts H₂O groups"}, {"frequency_cm-1": 255, "symmetry": "A2 (∥ c)", "relative_intensity": 1, "raman_active": false, "kinetic_energy": "O 82%, H 17%", "motion": "shifts H₂O groups"}, {"frequency_cm-1": 288, "symmetry": "A1", "relative_intensity": null, "raman_active": true, "kinetic_energy": "O 89%", "motion": "shifts H₂O groups"}, {"frequency_cm-1": 314, "symmetry": "E (⊥ c)", "relative_intensity": 1, "raman_active": true, "kinetic_energy": "O 70%, Ca 20%", "motion": "shifts H₂O groups"}, {"frequency_cm-1": 394, "symmetry": "A2 (∥ c)", "relative_intensity": 1, "raman_active": false, "kinetic_energy": "H 81%, O 19%", "motion": "turns H₂O groups"}, {"frequency_cm-1": 397, "symmetry": "E (⊥ c)", "relative_intensity": 4, "raman_active": true, "kinetic_energy": "H 94%", "motion": "turns H₂O groups"}, {"frequency_cm-1": 416, "symmetry": "E (⊥ c)", "relative_intensity": 0, "raman_active": true, "kinetic_energy": "H 94%", "motion": "turns H₂O groups"}, {"frequency_cm-1": 418, "symmetry": "A1", "relative_intensity": null, "raman_active": true, "kinetic_energy": "H 99%", "motion": "turns H₂O groups"}, {"frequency_cm-1": 446, "symmetry": "A2 (∥ c)", "relative_intensity": 35, "raman_active": false, "kinetic_energy": "H 93%", "motion": "turns H₂O groups"}, {"frequency_cm-1": 509, "symmetry": "E (⊥ c)", "relative_intensity": 0, "raman_active": true, "kinetic_energy": "H 86%", "motion": "turns H₂O groups"}, {"frequency_cm-1": 539, "symmetry": "A2 (∥ c)", "relative_intensity": 3, "raman_active": false, "kinetic_energy": "H 93%", "motion": "turns H₂O groups"}, {"frequency_cm-1": 557, "symmetry": "E (⊥ c)", "relative_intensity": 10, "raman_active": true, "kinetic_energy": "H 90%", "motion": "turns H₂O groups"}, {"frequency_cm-1": 685, "symmetry": "E (⊥ c)", "relative_intensity": 4, "raman_active": true, "kinetic_energy": "H 99%", "motion": "turns H₂O groups"}, {"frequency_cm-1": 687, "symmetry": "A1", "relative_intensity": null, "raman_active": true, "kinetic_energy": "H 100%", "motion": "turns H₂O groups"}, {"frequency_cm-1": 705, "symmetry": "E (⊥ c)", "relative_intensity": 2, "raman_active": true, "kinetic_energy": "H 95%", "motion": "turns H₂O groups"}, {"frequency_cm-1": 713, "symmetry": "A2 (∥ c)", "relative_intensity": 4, "raman_active": false, "kinetic_energy": "H 95%", "motion": "turns H₂O groups"}, {"frequency_cm-1": 1609, "symmetry": "E (⊥ c)", "relative_intensity": 11, "raman_active": true, "kinetic_energy": "H 93%", "motion": "bends H₂O groups"}, {"frequency_cm-1": 1614, "symmetry": "A1", "relative_intensity": null, "raman_active": true, "kinetic_energy": "H 93%", "motion": "bends H₂O groups"}, {"frequency_cm-1": 1647, "symmetry": "A1", "relative_intensity": null, "raman_active": true, "kinetic_energy": "H 94%", "motion": "bends H₂O groups"}, {"frequency_cm-1": 1650, "symmetry": "E (⊥ c)", "relative_intensity": 0, "raman_active": true, "kinetic_energy": "H 93%", "motion": "bends H₂O groups"}, {"frequency_cm-1": 3507, "symmetry": "A1", "relative_intensity": null, "raman_active": true, "kinetic_energy": "H 96%", "motion": "stretches O–H symmetrically"}, {"frequency_cm-1": 3511, "symmetry": "E (⊥ c)", "relative_intensity": 7, "raman_active": true, "kinetic_energy": "H 96%", "motion": "stretches O–H symmetrically"}, {"frequency_cm-1": 3526, "symmetry": "E (⊥ c)", "relative_intensity": 100, "raman_active": true, "kinetic_energy": "H 96%", "motion": "stretches O–H symmetrically"}, {"frequency_cm-1": 3545, "symmetry": "E (⊥ c)", "relative_intensity": 85, "raman_active": true, "kinetic_energy": "H 93%", "motion": "stretches O–H antisymmetrically"}, {"frequency_cm-1": 3546, "symmetry": "A2 (∥ c)", "relative_intensity": 17, "raman_active": false, "kinetic_energy": "H 92%", "motion": "stretches O–H antisymmetrically"}, {"frequency_cm-1": 3562, "symmetry": "E (⊥ c)", "relative_intensity": 42, "raman_active": true, "kinetic_energy": "H 92%", "motion": "stretches O–H antisymmetrically"}, {"frequency_cm-1": 3571, "symmetry": "A1", "relative_intensity": null, "raman_active": true, "kinetic_energy": "H 96%", "motion": "stretches O–H symmetrically"}, {"frequency_cm-1": 3643, "symmetry": "A2 (∥ c)", "relative_intensity": 16, "raman_active": false, "kinetic_energy": "H 93%", "motion": "stretches O–H antisymmetrically"}]}, "ground_state": {"method": "r²SCAN+rVV10", "program": "dft", "energy_above_hull_meV_per_atom": 0, "magnetic_order": "none"}, "notes_on_the_results": {"notes": ["The second strongest line, at 3545 cm⁻¹, is 85% as strong as the strongest, so a small error could make them change places.", "The Born charges, as means over directions and each element's atoms, are 2.47 for Ca, −1.15 for O, 0.56 for H and −1.16 for Br. A line's dipole needn't follow from the mean Born charges, since their principal values run from −1.48 to −0.94 for O and from 0.17 to 1.07 for H.", "The remaining notes are on the crystal's structure and ground state.", "Its volume ends 5% smaller than in the measured structure from which it began. The calculation leaves out thermal and zero-point expansion."]}, "run_times": {"this_property": ["r²SCAN+rVV10 finite-difference Γ-point phonons with their ground state (21 atoms, 45 k-points): 57 s on 16 vCPUs (AMD EPYC).", "r²SCAN DFPT permittivity and Born charges with their ground state (21 atoms, 45 k-points, further k-points of its own for the field's response): 13 s on 16 vCPUs (Intel Xeon).", "Together these used 19 vCPU-minutes."]}}